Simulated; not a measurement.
{"formula": "Ca2Ag2Ge", "space_group": "C2/c", "property": "electric field gradients and quadrupole couplings", "method": {"name": "r²SCAN", "program": "dft", "known_error": "In our tests on 74 crystals, 83 quadrupole couplings of various elements lay typically 10% from the measured ones, and within 25% four times in five, though small ones can be far off."}, "notes": ["The gradients are for atoms at rest. Vzz is the tensor's principal value of largest size. A coupling is the size of eQVzz/h, for the isotope's tabulated quadrupole moment Q (Stone, IAEA, INDC(NDS)-0833, 2021)."], "caution": "Some of these results are doubtful; see the notes after them.", "structure": {"cell": {"a": 9.961, "b": 5.938, "c": 8.087, "beta": 107.62}, "sites": [["Ca", "8f", 0.1562, 0.126, 0.1483], ["Ag", "8f", 0.1256, 0.3748, 0.485], ["Ge", "4e", 0, 0.7058, 0.25]], "relaxed_in": "r²SCAN", "starting_structure": "a calculated one from the Alexandria database"}, "values": {"sites": {"Ca": {"Vzz_1e21_V_per_m2": -0.93, "asymmetry": 0.33, "Vzz_axis": "at 87° to its shortest bond (to Ag)", "isotope": "43Ca", "quadrupole_coupling_size_MHz": 0.92, "highest_NQR_line_MHz": 0.195}, "Ag": {"Vzz_1e21_V_per_m2": 17.5, "asymmetry": 0.27}, "Ge": {"Vzz_1e21_V_per_m2": -3.44, "asymmetry": 0.29, "isotope": "73Ge", "quadrupole_coupling_size_MHz": 16.3, "highest_NQR_line_MHz": 2.7}}}, "ground_state": {"method": "r²SCAN", "program": "dft", "energy_above_hull_meV_per_atom": 55, "magnetic_order": "none"}, "notes_on_the_results": {"notes": ["At Ag and Ge, a coarser mesh of k-points may change the gradient by up to a quarter, or by 0.04 × 10²¹ V/m² where it is small."]}, "run_times": {"this_property": ["r²SCAN single point with electric field gradients, 2 runs (10 atoms): 21 s (810 k-points) and 40 s (1,764 k-points) on 16 vCPUs (AMD EPYC)."]}}